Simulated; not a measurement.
{"formula": "YCu3Te3", "space_group": "Pnnm", "property": "spin–orbit splittings at the band edges", "method": {"name": "r²SCAN with spin–orbit coupling", "program": "dft", "known_error": "In our tests on 11 semiconductors with no atom heavier than tellurium, r²SCAN's split-off energies were typically 5% under the measured ones (in Carrier and Wei, arXiv:cond-mat/0403409), while its gaps are usually too narrow, and its spin splittings have had only one test against measurement (Sakano et al., arXiv:1205.3005)."}, "notes": ["The bands, and so the gap, were made self-consistent with spin–orbit coupling, with no atom moved.", "The crystal has an inversion, which with time reversal keeps every level twofold, so no band's spins are split.", "The remaining notes are on the crystal's structure and ground state.", "The ground state's band edges weren't searched for again with spin–orbit coupling, so its gap with that may be too wide. The ground state's two gaps alone don't show whether spin–orbit coupling has inverted the bands.", "r²SCAN puts Cu's and Ag's filled d levels too high, so such a compound's gap is typically 0.6 to 1.1 eV too narrow, and can close.", "With spin–orbit coupling a gap in r²SCAN is usually too narrow, unless the bands are inverted, so it needn't be nearer the real one than the gap without."], "caution": "Some of these results are doubtful; see the notes after them.", "structure": {"cell": {"a": 6.942, "b": 7.633, "c": 12.733}, "sites": [["Y", "4e", 0, 0, 0.1623], ["Cu", "4g", 0.3749, 0.1274, 0], ["Cu", "8h", 0.1224, 0.63, 0.1746], ["Te", "4g", 0.2503, 0.8013, 0], ["Te", "8h", 0.2378, 0.8167, 0.3372]], "relaxed_in": "r²SCAN", "starting_structure": "a guess, made by putting other elements into another crystal's structure, and relaxing or resizing it with learned potentials"}, "values": {"r²SCAN_gap_without_the_coupling_eV": 0.54, "r²SCAN_gap_with_the_coupling_eV": 0.33, "valence_top_at": "Γ", "conduction_bottom_at": "Γ", "valence_spin_splitting_meV": 0, "valence_spin_splitting_coefficient_α_eV_Å": 0, "conduction_spin_splitting_meV": 0, "conduction_spin_splitting_coefficient_α_eV_Å": 0}, "measured": ["Measured on Cu3YTe3 (trigonal, P-3): band gap 0.72 eV (thermal gap from conductivity)."], "ground_state": {"method": "r²SCAN", "program": "dft", "energy_above_hull_meV_per_atom": 15, "magnetic_order": "none"}, "notes_on_the_results": {"notes": ["In so narrow a gap the coupling may have inverted the bands, which this calculation doesn't check.", "Without the coupling, the valence edge at Γ has three levels within 297 meV. With it, the second pair of levels there lies 213 meV lower than the first, and the third 736 meV lower. The closest fit to one threefold level has a split-off energy of 582 meV. That doesn't count as a value, since without the coupling another level lies only 289 meV beyond them, and may be among those pairs.", "Without the coupling, the conduction edge isn't a threefold level that lies clear of the other bands, so it gets no split-off energy.", "The remaining notes are on the crystal's structure and ground state.", "Learned potentials relaxed some other structures of this formula and put them higher, and DFT didn't calculate them, so one may still be lower."]}, "run_times": {"this_property": ["r²SCAN+SOC single point with band energies (28 atoms, 24 k-points, with a search for the band edges over many further k-points): 88 s on 16 vCPUs (Intel Xeon)."]}}